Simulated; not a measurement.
{"formula": "Rh(SO4)F", "space_group": "P-1", "property": "lattice thermal conductivity", "of": {"temperature_K": 600}, "method": {"name": "the phonons' Boltzmann equation with three-phonon, four-phonon and isotope scattering, and wave-like tunnelling between branches, on forces from r²SCAN", "program": "The DFT code, phono3py 4.13 and FourPhonon 1.3, with our own scripts for the force constants", "known_error": "In our test of r²SCAN near 300 K on 7 crystals with such strongly damped phonons, it was typically a factor of 1.4 from the measured value, and mostly too low."}, "notes": ["The crystal is taken as perfectly ordered, and any mixing of its elements on one kind of site, as in a solid solution, would usually lower the conductivity, and greatly if their masses differ widely.", "The conductivity is a mean over directions, for the perfect lattice as it is at 0 K, whether or not that survives to this temperature.", "The force constants were fitted to the forces in 142 randomly displaced supercells, with Born charges found by perturbation theory with r²SCAN.", "The strongest bonds set the cubic forces' share, which says little of a loosely held atom.", "The carriers' medians are weighted by the heat that each mode carries, and that of the free path needn't be the product of the other two. These medians follow whichever modes still carry the heat, so more scattering can raise them.", "Branches are counted from the lowest at each wavevector.", "The phonons' mesh has 567 wavevectors, and a listed mode's share of the heat is that of all its equivalent wavevectors together. The modes nearest Γ also stand for the longer waves that the mesh misses, so their shares, and those of the lowest frequencies, depend on the mesh. The four-phonon rates are sampled at random, so the lifetime and share of a mode that is scattered mostly that way can be far off.", "Tunnelling between branches is in the conductivity, and is left out of the shares of the heat and of the medians.", "An element's sites are numbered in the order in which the structure lists them.", "Wavevectors q are in the reciprocal axes of the conventional cell.", "The remaining notes are on the crystal's structure and ground state.", "In our tests on compounds of Rh, Ir, Pd, Pt or Au with oxygen or a halogen, the gap in r²SCAN was typically 30 to 50% narrower than HSE06's, which may itself be too wide."], "caution": "Some of these results are doubtful; see the notes after them.", "values": {"conductivity_W_per_m_K": 3.3, "conductivity_by_axis_W_per_m_K": {"a": 2.6, "b": 3.7, "c": 2.9}, "principal_conductivities_W_per_m_K": [2.4, 3.4, 4.0], "isotopically_pure_conductivity_W_per_m_K": 3.3, "conductivity_in_100_nm_grains_W_per_m_K": 2.6, "conductivity_by_axis_within_one_100_nm_grain_W_per_m_K": {"a": 2.2, "b": 2.8, "c": 2.3}, "frequency_below_which_heat_is_carried_in_100_nm_grains_cm-1": {"50%": 71, "90%": 312}, "percent_of_heat_by_the_lowest_three_branches_in_100_nm_grains": 72, "lattice_thermal_diffusivity_mm2_per_s": 1.1, "isochoric_heat_capacity_MJ_per_m3_K": 3.07, "heat_carriers": {"median_free_path_nm": 22, "median_speed_km_per_s": 3.3, "median_lifetime_ps": 6.3, "percent_of_heat_capacity_that_carries_half_the_heat": 0.46}, "frequency_below_which_heat_is_carried_cm-1": {"50%": 58, "90%": 237}, "percent_of_heat_by_frequency_cm-1": {"0 to 50": 41, "50 to 100": 35, "100 to 150": 9, "150 to 200": 3, "200 to 250": 3, "250 to 300": 2, "300 to 350": 2, "350 to 400": 2, "over 400": 4}, "percent_of_heat_by_branch": {"1": 23, "2": 35, "3": 21, "4": 3, "5": 2, "6": 1, "7 to 42": 15}, "modes_that_carry_the_most_heat": [{"branch": 3, "at": "q = (0, 0, 1/7)", "equivalent_wavevectors": 2, "frequency_cm-1": 41, "speed_km_per_s": 5.5, "lifetime_ps": 22, "percent_of_heat": 3.8}, {"branch": 2, "at": "q = (0, 1/9, 1/9)", "equivalent_wavevectors": 2, "frequency_cm-1": 32, "speed_km_per_s": 4.7, "lifetime_ps": 25, "percent_of_heat": 3.2}, {"branch": 2, "at": "q = (0, 0, 1/7)", "equivalent_wavevectors": 2, "frequency_cm-1": 32, "speed_km_per_s": 4.6, "lifetime_ps": 26, "percent_of_heat": 3.1}, {"branch": 2, "at": "q = (0, 1/9, −2/63)", "equivalent_wavevectors": 2, "frequency_cm-1": 28, "speed_km_per_s": 3.4, "lifetime_ps": 40, "percent_of_heat": 2.7}, {"branch": 2, "at": "q = (1/9, 0, 0)", "equivalent_wavevectors": 2, "frequency_cm-1": 27, "speed_km_per_s": 3.9, "lifetime_ps": 26, "percent_of_heat": 2.4}, {"branch": 3, "at": "q = (0, 1/9, −2/63)", "equivalent_wavevectors": 2, "frequency_cm-1": 57, "speed_km_per_s": 6.6, "lifetime_ps": 8.5, "percent_of_heat": 2.2}, {"branch": 1, "at": "q = (0, 1/9, −2/63)", "equivalent_wavevectors": 2, "frequency_cm-1": 24, "speed_km_per_s": 3.1, "lifetime_ps": 35, "percent_of_heat": 2.0}, {"branch": 3, "at": "q = (1/9, 0, 0)", "equivalent_wavevectors": 2, "frequency_cm-1": 38, "speed_km_per_s": 4.9, "lifetime_ps": 12, "percent_of_heat": 1.7}], "heat_capacity_weighted_anharmonic_linewidth_percent_of_frequency": 5.0, "that_linewidth_without_four_phonon_scattering_percent": 3.1, "cubic_forces_at_classical_thermal_displacements_percent_of_harmonic": 19, "four_phonon_percent_of_heat_carrying_phonons_scattering": 31, "tunnelling_percent_of_conductivity": 16}, "structure": {"cell": {"a": 5.039, "b": 5.185, "c": 7.211, "alpha": 68.28, "beta": 69.28, "gamma": 84.33}, "sites": [["Rh", "1a", 0, 0, 0], ["Rh", "1f", 0.5, 0, 0.5], ["S", "2i", 0.0646, 0.3628, 0.2646], ["O", "2i", 0.164, 0.6575, 0.1651], ["O", "2i", 0.1729, 0.2364, 0.4436], ["O", "2i", 0.1791, 0.2238, 0.1077], ["O", "2i", 0.2506, 0.6486, 0.65], ["F", "2i", 0.3774, 0.0716, 0.7692]], "relaxed_in": "r²SCAN", "starting_structure": "a calculated one from the Open Quantum Materials Database"}, "ground_state": {"method": "r²SCAN", "program": "dft", "energy_above_hull_meV_per_atom": 0, "magnetic_order": "none"}, "notes_on_the_results": {"notes": ["The direction of the lowest principal value lies 28° from a.", "The conductivity would be 59% higher without four-phonon scattering, and 1% lower in the relaxation-time approximation.", "Our own correction for the longest sound waves, which phono3py's mesh samples poorly, gives 14% of the conductivity.", "The grains' walls are taken to scatter every phonon. The conductivity in grains includes 0.52 W/(m K) of tunnelling, which was calculated again with the walls' scattering added to the modes' widths. The values by axis within one grain include tunnelling.", "Tunnelling isn't calculated again for the mean values without four-phonon scattering and with one isotope of each element, but is held at 0.52 W/(m K).", "By the fitted force constants, the lowest optical mode at Γ is 73 cm⁻¹, with 80% of its kinetic energy on O (43% on O3 and 27% on O1) and 12% on F; and the lowest mode of the waves that double the cell, at q = (0, 0, 1/2), is 54 cm⁻¹, with 56% of its kinetic energy on O (17% on O1 and 16% on O3), 23% on Rh (23% on Rh2) and 14% on S. A mode can be low because its atoms are heavy, so these shares needn't show which atom is held most loosely.", "At 600 K its phonons are strongly damped. Heat then also shifts their frequencies, which is left out, and can change the value by a third or more.", "A separate calculation of its harmonic spectrum, by frozen waves, found no imaginary mode at its own wavevectors."]}, "run_times": {"this_property": ["Drawing of randomly displaced supercells: 3 s on 4 vCPUs (AMD EPYC).", "r²SCAN single point, 146 runs: from 7 s (56 atoms, 12 k-points) to 26 s (70 atoms, 18 k-points) on 16 vCPUs, summing to 30 min.", "r²SCAN DFPT permittivity and Born charges with their ground state (14 atoms, 96 k-points, further k-points of its own for the field's response): 36 s on 16 vCPUs (AMD EPYC).", "phono3py and FourPhonon, phonon Boltzmann transport with three-phonon scattering and randomly sampled four-phonon processes, after a fit of force constants to given forces (14 atoms, 567 three-phonon q-points): 11 min on 16 vCPUs (AMD EPYC).", "Together these used 11 vCPU-hours."]}}